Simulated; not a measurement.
{"formula": "KNd(SO4)2·H2O", "space_group": "P2_1/c", "property": "point defect", "of": {"defect": "Sm on Nd's site"}, "method": {"name": "r²SCAN supercell at one k-point, searched from several starting structures in PBEsol, corrected for its size, and set against HSE06's band edges, with the 4f electrons of Sm held in the core, as many as Sm³⁺ has", "program": "VASP 6.6.1, with our DFT code for the band edges and the permittivity, and pydefect 0.10.1 for the correction", "known_error": "This sort of defect wasn't checked systematically, but donors' levels deeper than 0.1 eV were 0.4 eV from measured ones on average, and anion vacancies' 0.6 eV; any level at which the 4f shell of Sm gains or loses an electron is missing, and so is any charge that needs one; formation energies were 0.5 eV off for Schottky and Frenkel pairs, nearly all in halides, and a like calculation of neutral oxygen vacancies was 0.8 eV off."}, "notes": ["Charges from +2 to −2 were calculated, in a supercell of 120 atoms whose images lie 10.5 Å apart. There, at one mean-value k-point, away from Γ, VASP relaxed 15 defect structures with PBEsol, and then, with r²SCAN, the best at each charge that the defect held. A relaxation stops, often at its first step in the second functional, once it is predicted to gain under 4 meV more in the first or 8 meV in the second, and that gain is counted. One that runs out of steps may have up to 50 meV left. The size correction (after Kumagai and Oba) uses a static permittivity of 6.6 to 8.0 by axis.", "An electron that might trap itself beside it wasn't sought. Only the nearest neighbours are listed, so longer bonds may be left out.", "The remaining notes are on the crystal's structure and ground state.", "Nd is calculated as trivalent, with its 4f electrons held in the core, so their moment and levels are left out. Its PAW file is pslibrary's, regenerated with an added f projector that was set by agreement with VASP.", "The gap in r²SCAN is usually too narrow, but the 4f levels that are left out, above all Pr's and Tb's, can really lie inside a wide gap, and make the real one narrower still."], "caution": "Some of these results are doubtful; see the notes after them.", "structure": {"cell": {"a": 10.061, "b": 8.497, "c": 10.285, "beta": 118.18}, "sites": [["K", "4e", 0.2149, 0.1845, 0.1907], ["Nd", "4e", 0.2653, 0.6602, 0.0363], ["H", "4e", 0.2734, 0.5147, 0.4254], ["H", "4e", 0.4015, 0.4937, 0.5868], ["S", "4e", 0.0467, 0.6313, 0.1771], ["S", "4e", 0.4822, 0.687, 0.8923], ["O", "4e", 0.0483, 0.746, 0.0688], ["O", "4e", 0.0668, 0.7112, 0.3122], ["O", "4e", 0.0994, 0.049, 0.3868], ["O", "4e", 0.1743, 0.5211, 0.2113], ["O", "4e", 0.3027, 0.5412, 0.5278], ["O", "4e", 0.3329, 0.6082, 0.8333], ["O", "4e", 0.4036, 0.0831, 0.6128], ["O", "4e", 0.4671, 0.6742, 0.2983], ["O", "4e", 0.4755, 0.2634, 0.9555]], "relaxed_in": "r²SCAN", "starting_structure": "a calculated one from the Materials Project"}, "values": {"stable_charges": null, "transition_levels": null, "formation_energy_with_fermi_level_at_valence_band_top_eV": null, "formation_energy_with_fermi_level_in_mid_gap_eV": null}, "ground_state": {"method": "r²SCAN", "program": "our DFT code", "energy_above_hull_meV_per_atom": 2, "magnetic_order_without_4f_moments": "none"}, "notes_on_the_results": {"notes": ["The band edges are HSE06's, by our DFT code, 7.5 eV apart. Aligned by the mean electrostatic potential, HSE06's valence-band top lies 0.83 eV below r²SCAN's, and its conduction-band bottom 0.33 eV above r²SCAN's, whose gap is 6.37 eV with the supercell's settings. The 4f electrons of Nd are held in the core, so any band edge, level or trapping that they would bring is left out. Unless it is said below, a deep level stays put while those edges move, so its depth changes by that edge's shift.", "The defect's levels aren't settled, since at a charge of +2 a run didn't finish or didn't settle.", "The study goes on without counting those runs of the defect, so none of the numbers below is settled. That leaves no calculated state at a charge of +2, though one there may be stable. It may lie far lower, so any formation energy below may be far too high, and any charge beyond those that were calculated is a guess. As the Fermi level rises through the gap, the defect's charge goes from +1 to 0. (+1/0) lies 1.24 eV above the valence-band top and 6.29 eV below the conduction-band bottom: its hole traps itself on a pair of O that were 2.43 Å apart. That comes from the closed shell's own orbital, counted from the band edge, which avoids the self-interaction that spreads such a carrier. This level moves with that edge, so HSE06's shift is no part of its depth. This study doesn't try the perfect crystal, which may trap a hole as deeply by itself.", "At a charge of 0, it has 9 O at 2.37 to 2.65 Å, where Nd had 9 O at 2.41 to 2.65 Å. At a charge of +1 the defect has the trapped hole. It is shared by two O, which close from 2.43 to 2.24 Å and hold 64% and 26% of its orbital.", "Formation energy, not settled: 0.07 eV with the Fermi level in mid-gap (−1.18 eV at the valence-band top and 0.07 eV at the conduction-band bottom), under the conditions of growth that favour the defect most, with chemical potentials, counted from the elements at 0 K, of −7.29 eV for Sm and −7.20 eV for Nd, in equilibrium with solid KNd(SO₄)₂ from the Materials Project and solid KSm(SO₄)₂ from the Materials Project. Where the energy is below zero, the defect would form until it had moved the Fermi level. The competing phases have Sm only as trivalent, so a real phase with another valence could raise the defect's least cost. These energies put the crystal 2 meV per atom above its competing phases of other formulas, which is within the functional's error, so it is taken as level with them, which narrows the chemical potentials' range or fixes them.", "At a charge of +1 the defect can capture an electron from the conduction-band bottom, which frees 6.29 eV. Its luminescence isn't settled, since its levels aren't, so these numbers are only for information. The atoms then move, by 5.7 amu^½ Å in mass-weighted distance, and give 1.80 eV to phonons, so the emission peaks at 4.49 eV. Of that relaxation, 0.40 eV is the correction for the cell's size, mostly for the ions' polarisation beyond it. The motion and its forces are only those within the cell. By the forces that set off that motion, the phonons' mean energy is 84 meV, and so the Huang–Rhys factor is 21. That makes the band 0.92 eV wide at half its height in the cold, and 0.95 eV at 300 K. The two states' parabolas cross 2.8 eV up, which is the classical barrier to capture without light. Any error in HSE06's gap passes into these energies.", "At a charge of +2 at least one starting structure didn't settle, or rearranged the whole cell, and is left out. The 4f electrons of Sm are held in the core, so any band edge, level or trapping that they would bring is left out."]}, "run_times": {"this_property": ["Our DFT code, r²SCAN single point (60 atoms, 16 k-points): 17 s on 16 vCPUs (Intel Xeon).", "Our DFT code, HSE06 single point (60 atoms, 8 k-points): 2.2 min on 32 vCPUs (AMD EPYC).", "Our DFT code, r²SCAN single point with band energies (60 atoms, 36 k-points, bands at 4 k-points): 14 s on 16 vCPUs (AMD EPYC).", "Our DFT code, r²SCAN DFPT Γ-point phonons, permittivity and Born charges with their ground state (60 atoms, 16 k-points): 63 min on 16 vCPUs (AMD EPYC).", "pydefect, finite-size charge corrections, 18 runs: 2 to 7 s each on 4 vCPUs, summing to 56 s.", "Its runs, timed or not, include those on the perfect crystal, and any on an element, but not those behind its hull of competing phases."]}}